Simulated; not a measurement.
{"series": "Ru(Me-amd)(CO)2* → Ru(Me-amd)(CO)* + CO* (Me-amd is N,N'-dimethylacetamidinate, C4H9N2), on the clean faces of conductors", "what_changes": "the face", "about": "These values are gathered from the members' own records, and the series may have further members that aren't given here. A pair of members is compared in the methods that have both. The methods disagree on it if two put it in opposite orders, each by more than any stated margin, and it's otherwise too close to tell if one is within that margin. Signs are counted likewise. A percentage is null where the mean size is within the margin. Agreement between methods doesn't show that they're right.", "quantities": [{"quantity": "the reaction's energy, in eV", "methods_and_checks": ["Plane-wave PAW DFT. rev-vdW-DF2 made the structures and vibrations, from starts that learned potentials proposed, and r²SCAN+rVV10, optB88-vdW and RPBE are single points on those structures. optB88-vdW is close kin to rev-vdW-DF2, so their agreement shows little, and RPBE has no dispersion, so it binds large fragments too weakly. A star marks what is adsorbed. Each fragment is alone in its cell on a clean face, where a film that grows is crowded and rough. Energies are electronic, with no zero-point energy unless they say so. Against 9 binding energies of H, O and small molecules on Ru, Rh and Ir, derived from measurements, the mean absolute error was 0.33 eV (29% of the mean size) in rev-vdW-DF2, 0.49 (43%) in r²SCAN+rVV10, 0.33 (29%) in optB88-vdW and 0.29 (25%) in RPBE. In rev-vdW-DF2, all of them were too strong. RPBE's error is mostly that of NH₃ and two alkanes, which it binds too weakly or not at all. In rev-vdW-DF2, 7 differences between them of over 0.2 eV (0.61 on average) were 25% off, and 100% had the right sign. So rev-vdW-DF2 missed our pass mark (0.2 eV and 25%, with differences under 50% off and 85% right in sign). Trends between faces are barely tested. No measured case had a halogen, a precursor or a large ligand, or was on Mo or a compound. In all 26 whole reactions that were checked against tabulated enthalpies (of metal halides, carbonyls and RuO₄), all four methods put the way from the gaseous precursor to the film too far uphill, by a mean 1.6 to 1.9 eV a molecule (47% to 57% of the mean size). Their spread doesn't show this error, and how it's shared among the steps is unknown."], "members": [{"member": "CsCl-type RuSi(110)", "rev-vdW-DF2": -0.07, "r²SCAN+rVV10": -0.14, "optB88-vdW": -0.08, "RPBE": -0.18}, {"member": "Ru(0001)", "note": "Ru(Me-amd)(CO)2* has a ligand that touches its Ru only by another atom than the usual C, which is 2.67 Å away.", "rev-vdW-DF2": 0.04, "r²SCAN+rVV10": 0.01, "optB88-vdW": -0.08, "RPBE": -0.53}, {"member": "Ru(10-11)", "rev-vdW-DF2": -0.3, "r²SCAN+rVV10": -0.36, "optB88-vdW": -0.16, "RPBE": 0.03}, {"member": "Ru(10-15)", "rev-vdW-DF2": -0.17, "r²SCAN+rVV10": -0.22, "optB88-vdW": -0.1, "RPBE": -0.2}, {"member": "RuAl(100)", "rev-vdW-DF2": 0.71, "r²SCAN+rVV10": 0.95, "optB88-vdW": 0.57, "RPBE": 0.4}, {"member": "RuAl(110)", "rev-vdW-DF2": -0.12, "r²SCAN+rVV10": -0.16, "optB88-vdW": -0.08, "RPBE": -0.18}], "agreement": {"margin": 0.05, "all methods but RPBE": {"on_each_member's_sign": {"agree": 5, "disagree": 0, "too_close_to_tell": 1}, "on_each_pair's_order": {"agree": 9, "disagree": 0, "too_close_to_tell": 6}}, "all methods": {"on_each_member's_sign": {"agree": 4, "disagree": 0, "too_close_to_tell": 2}, "on_each_pair's_order": {"agree": 5, "disagree": 7, "too_close_to_tell": 3}}, "r²SCAN+rVV10 against rev-vdW-DF2": {"on_each_member's_sign": {"agree": 5, "disagree": 0, "too_close_to_tell": 1}, "on_each_pair's_order": {"agree": 13, "disagree": 0, "too_close_to_tell": 2}, "mean_difference": -0.00167, "mean_absolute_difference_as_percent_of_the_mean_size": 34.8, "mean_absolute_difference_in_changes_between_members_as_percent_of_their_mean_size": 28.8}, "optB88-vdW against rev-vdW-DF2": {"on_each_member's_sign": {"agree": 5, "disagree": 0, "too_close_to_tell": 1}, "on_each_pair's_order": {"agree": 9, "disagree": 0, "too_close_to_tell": 6}, "mean_difference": -0.00333, "mean_absolute_difference_as_percent_of_the_mean_size": 36.9, "mean_absolute_difference_in_changes_between_members_as_percent_of_their_mean_size": 35.3}, "RPBE against rev-vdW-DF2": {"on_each_member's_sign": {"agree": 4, "disagree": 0, "too_close_to_tell": 2}, "on_each_pair's_order": {"agree": 5, "disagree": 7, "too_close_to_tell": 3}, "mean_difference": -0.125, "mean_absolute_difference_as_percent_of_the_mean_size": 100.0, "mean_absolute_difference_in_changes_between_members_as_percent_of_their_mean_size": 94.1}}}, {"quantity": "the barrier, as the rise from the reactants to the highest of them, the top and the products, in eV", "methods_and_checks": ["Plane-wave PAW DFT. rev-vdW-DF2 made the structures and vibrations, from starts that learned potentials proposed, and r²SCAN+rVV10, optB88-vdW and RPBE are single points on those structures. optB88-vdW is close kin to rev-vdW-DF2, so their agreement shows little, and RPBE has no dispersion, so it binds large fragments too weakly. A star marks what is adsorbed. Each fragment is alone in its cell on a clean face, where a film that grows is crowded and rough. Energies are electronic, with no zero-point energy unless they say so. Against 15 barriers of small molecules on Ru, Rh, Ir and NiAl, derived from measurements (three are those of functionals that match molecular beams, one of them RPBE), the mean absolute error was 0.41 eV (46% of the mean size) in rev-vdW-DF2, 0.50 (55%) in r²SCAN+rVV10, 0.35 (39%) in optB88-vdW and 0.16 (18%) in RPBE. On average rev-vdW-DF2 put the 7 from the gas 0.56 eV (77%) too low, the 5 splittings on the surface 0.29 eV (31%) too low and the 3 recombinations 0.28 eV (22%) too high. In rev-vdW-DF2, 29 differences between them of over 0.2 eV (0.87 on average) were 58% off, and 86% had the right sign. So rev-vdW-DF2 missed our pass mark (0.2 eV and 25%, with differences under 50% off and 85% right in sign). RPBE met it. Trends between faces are barely tested. No measured case had a halogen, a precursor or a large ligand, or was on Mo or a silicide. In all 26 whole reactions that were checked against tabulated enthalpies (of metal halides, carbonyls and RuO₄), all four methods put the way from the gaseous precursor to the film too far uphill, by a mean 1.6 to 1.9 eV a molecule (47% to 57% of the mean size). Their spread doesn't show this error, and how it's shared among the steps is unknown."], "members": [{"member": "CsCl-type RuSi(110)", "r²SCAN+rVV10": 0.93, "optB88-vdW": 0.78, "RPBE": 0.53}, {"member": "Ru(0001)", "note": "Ru(Me-amd)(CO)2* has a ligand that touches its Ru only by another atom than the usual C, which is 2.67 Å away.", "rev-vdW-DF2": 0.51, "r²SCAN+rVV10": 0.49, "optB88-vdW": 0.45, "RPBE": 0.31}, {"member": "Ru(10-11)", "rev-vdW-DF2": 0.39, "r²SCAN+rVV10": 0.38, "RPBE": 0.19}, {"member": "Ru(10-15)", "rev-vdW-DF2": 0.08, "r²SCAN+rVV10": 0.09, "optB88-vdW": 0.04, "RPBE": 0.0}, {"member": "RuAl(100)", "note": "On a rigid slab the saddle has no imaginary mode, so its lowest one is left out of the rates. ", "r²SCAN+rVV10": 1.78, "optB88-vdW": 1.44, "RPBE": 1.4}, {"member": "RuAl(110)", "r²SCAN+rVV10": 0.21, "optB88-vdW": 0.35, "RPBE": 0.51}]}]}